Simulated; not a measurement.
{"formula": "Ca3Fe4Mo6O24", "space_group": "P-1", "property": "effective masses", "method": {"name": "r²SCAN+U without spin–orbit coupling or phonons, as the bare bands' conductivity masses, averaged over each edge's carriers at 300 K", "program": "The DFT code and BoltzTraP2 26.3.1"}, "notes": ["A carrier's mass is the harmonic mean over directions.", "The distance to the next band is the least at one k-point, among the states within 0.1 eV of the edge.", "A density-of-states mass is that of one band with both spins which would hold as many carriers.", "The moments are held in their order, which a real crystal may have lost at 300 K. Another order, even of nearly the same energy, can halve or double a heavy mass.", "These masses can depend strongly on the U, and with the same U two codes differed by a quarter in one of our tests. Real carriers in such a crystal may hop as small polarons, which are left out.", "Coordinates of k are in the reciprocal axes of the conventional cell.", "The remaining notes are on the crystal's structure and ground state.", "The gap in r²SCAN+U may be too narrow, but a U on Mo or W can also open a gap in a crystal that is really a metal.", "r²SCAN+U can choose the wrong magnetic order, or give one to a crystal that really has none."], "caution": "Some of these results are doubtful; see the notes after them.", "values": {"electron_mass_mₑ": 8.4, "electron_masses_by_direction_mₑ": {"at 25° from [1−11]": 5.4, "at 14° from [011]": 9.1, "at 5° from [110]": 17}, "electron_density_of_states_mass_mₑ": 7.0, "effective_density_of_conduction_states_at_300_K_per_cm3": 4.6e+20, "conduction_bottom_at": "zone-boundary point k = (0.5, 0, −0.5)", "distance_to_the_next_conduction_band_of_its_spin_eV": 0.02, "distance_to_the_conduction_bottom_of_the_other_spin_eV": 0.01, "hole_mass_mₑ": 5.2, "hole_masses_by_direction_mₑ": {"at 7° from [111]": 2.9, "at 17° from [10−1]": 6.4, "at 16° from b": 13}, "hole_density_of_states_mass_mₑ": 2.9, "effective_density_of_valence_states_at_300_K_per_cm3": 1.2e+20, "valence_top_at": "zone-boundary point k = (0.5, 0, 0)", "distance_to_the_next_valence_band_of_its_spin_eV": 0.08, "distance_to_the_valence_top_of_the_other_spin_eV": 1.44}, "structure": {"cell": {"a": 7.122, "b": 8.558, "c": 10.458, "alpha": 105.37, "beta": 105.18, "gamma": 106.98}, "sites": [["Ca", "1a", 0, 0, 0], ["Ca", "2i", 0.3322, 0.82, 0.3056], ["Fe", "2i", 0.0268, 0.6989, 0.5067], ["Fe", "2i", 0.3896, 0.4641, 0.1048], ["Mo", "2i", 0.1077, 0.594, 0.8264], ["Mo", "2i", 0.1733, 0.1549, 0.7619], ["Mo", "2i", 0.3739, 0.236, 0.363], ["O", "2i", -0.0029, 0.2552, 0.6717], ["O", "2i", 0.0875, 0.5762, 0.6473], ["O", "2i", 0.1383, 0.5231, 0.1643], ["O", "2i", 0.1585, 0.813, 0.919], ["O", "2i", 0.1364, 0.9489, 0.6442], ["O", "2i", 0.2149, 0.2196, 0.9536], ["O", "2i", 0.1769, 0.0208, 0.2416], ["O", "2i", 0.2707, 0.3497, 0.4711], ["O", "2i", 0.3178, 0.5467, 0.9204], ["O", "2i", 0.4245, 0.8168, 0.535], ["O", "2i", 0.4471, 0.3454, 0.2549], ["O", "2i", 0.4451, 0.2823, 0.7729]], "relaxed_in": "r²SCAN+U (U = 2.5 eV on Fe and 2.7 eV on Mo)", "starting_structure": "a calculated one from the Materials Project"}, "ground_state": {"method": "r²SCAN+U", "program": "dft", "energy_above_hull_meV_per_atom": 121, "magnetic_order": "ferrimagnetic", "kind_of_order_is_decided_in_this_method": false}, "notes_on_the_results": {"notes": ["HSE06 puts the conduction bottom at zone-boundary point k = (0, 0.5, 0), so the electrons' masses may differ from these.", "The remaining notes are on the crystal's structure and ground state.", "The crystal's relaxation moved far from the starting structure.", "Started from a learned potential's guess instead, DFT relaxes the crystal into another form, with space group P-1 and 14.98 Å³ per atom, which is 3 meV per atom lower.", "The magnetic order is undecided, since the lowest states are too close to rank with confidence.", "The gap depends on the order: in r²SCAN+U and on the same k-points, another state, with opposed spins and no net moment, has a gap that is 0.06 eV wider."], "on_the_method": {"known_error": "We have no test on magnets or on bands as narrow as its electrons' and holes', whose masses depend strongly on the functional and the U, and whose real carriers often hop as small polarons."}}, "run_times": {"this_property": ["r²SCAN+U single point with band energies, 8 runs (37 atoms, 96 k-points, spin-polarised): from 72 s (bands at 62 k-points) to 7.8 min (bands at 160 k-points) on 16 vCPUs, summing to 35 min.", "BoltzTraP2, band interpolation and Boltzmann transport (37 atoms, 19 bands, 383 irreducible k-points): 10 s on 4 vCPUs (AMD EPYC).", "Together these used 9.3 vCPU-hours."]}}